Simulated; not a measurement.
{"formula": "TlNb2PS10", "space_group": "Pc", "property": "electronic permittivity and Born charges", "method": {"name": "HSE06 perturbation theory, with the ions held, on the structure from r²SCAN+rVV10", "program": "dft", "known_error": "In our tests of HSE06 on 19 crystals without moments, the electronic permittivity was typically 2% from the measured one, and at worst 35% too low."}, "notes": ["The indices and the reflectance, at normal incidence, hold well below the gap and above the vibrations, and the polarisability is by Clausius and Mossotti's relation. A single permittivity is a mean over directions, and the single index and the reflectance follow from the mean electronic permittivity. The principal indices are listed lowest first, and the birefringence is their spread.", "Tensors have x along a and y in the plane of a and b, and a Born tensor is that of the atom at its site's listed position, with a row for each direction of the field. An element's sites are numbered in the structure's order.", "The structure's stability wasn't tested in HSE06.", "The values leave out spin–orbit coupling.", "The remaining notes are on the crystal's structure and ground state.", "The gap in r²SCAN+rVV10 is typically 20 to 30% too narrow, by our tests."], "caution": "Some of these results are doubtful; see the notes after them.", "structure": {"cell": {"a": 6.944, "b": 7.347, "c": 13.055, "beta": 106.53}, "sites": [["Tl", "2a", 0, 0.0095, 0], ["Nb", "2a", 0.4167, 0.4352, 0.2424], ["Nb", "2a", 0.4248, 0.4442, 0.9528], ["P", "2a", 0.5773, 0.094, 0.122], ["S", "2a", 0.1552, 0.3632, 0.3316], ["S", "2a", 0.1549, 0.3722, 0.7881], ["S", "2a", 0.1594, 0.45, 0.0582], ["S", "2a", 0.3532, 0.3329, 0.5889], ["S", "2a", 0.373, 0.0908, 0.2097], ["S", "2a", 0.4356, 0.0876, 0.9605], ["S", "2a", 0.6792, 0.3493, 0.4142], ["S", "2a", 0.685, 0.3602, 0.1388], ["S", "2a", 0.6968, 0.3896, 0.8635], ["S", "2a", 0.7867, 0.0939, 0.672]], "relaxed_in": "r²SCAN+rVV10", "starting_structure": "a calculated one from the Materials Project"}, "values": {"electronic_permittivity": 5.97, "refractive_index": 2.44, "principal_refractive_indices": [2.292, 2.354, 2.665], "birefringence": 0.374, "reflectance_below_the_gap": 0.176, "electronic_polarisability_Å3_per_formula_unit": 47.5, "electronic_permittivity_tensor": [[5.42, 0, -0.53], [0, 5.54, 0], [-0.53, 0, 6.94]], "born_charges_e": [{"site": "Tl", "mean": 2.01, "tensor": [[2.88, 0.37, -0.1], [0.26, 1.56, 0.13], [0.1, 0.02, 1.6]]}, {"site": "Nb1", "mean": 1.57, "tensor": [[0.72, -0.09, -0.33], [-0.19, 1.14, 0.13], [-0.15, 0.29, 2.86]]}, {"site": "Nb2", "mean": 1.46, "tensor": [[1.1, -0.1, -0.74], [-0.24, 1.19, -0.22], [-0.78, -0.33, 2.08]]}, {"site": "P", "mean": 2.55, "tensor": [[2.25, -1.28, 0.08], [-1.12, 3.05, -0.48], [-0.33, -0.33, 2.36]]}, {"site": "S1", "mean": -0.17, "tensor": [[-0.29, -0.59, 0.21], [-0.1, -0.04, -0.03], [-0.11, -0.24, -0.17]]}, {"site": "S2", "mean": -0.12, "tensor": [[-0.19, -0.61, -0.11], [-0.14, 0.04, 0], [0.19, 0.03, -0.2]]}, {"site": "S3", "mean": -0.71, "tensor": [[-0.55, -0.39, 0.35], [-0.1, -0.2, 0.02], [0.24, -0.12, -1.37]]}, {"site": "S4", "mean": -0.43, "tensor": [[0.13, -0.61, 0.32], [-0.65, -0.37, -0.29], [0.38, -0.24, -1.06]]}, {"site": "S5", "mean": -1.29, "tensor": [[-1.27, 0.13, 0.18], [-0.1, -1.39, -0.38], [0.39, -0.58, -1.21]]}, {"site": "S6", "mean": -1.35, "tensor": [[-1.17, -0.05, -0.12], [0.01, -1.5, 0.27], [-0.15, 0.6, -1.39]]}, {"site": "S7", "mean": -0.41, "tensor": [[-0.34, 0.74, -0.25], [0.23, -0.32, -0.12], [-0.25, 0.21, -0.56]]}, {"site": "S8", "mean": -1.12, "tensor": [[-0.65, 0.21, 0.32], [0.33, -1.21, 0.08], [0.3, 0.04, -1.48]]}, {"site": "S9", "mean": -0.28, "tensor": [[-0.6, 0.54, 0.03], [-0.09, -0.07, 0.36], [0.02, 0.33, -0.18]]}, {"site": "S10", "mean": -1.72, "tensor": [[-2.02, -0.55, 0.17], [-0.69, -1.88, -0.47], [0.15, -0.28, -1.26]]}]}, "ground_state": {"method": "r²SCAN+rVV10", "program": "dft", "energy_above_hull_meV_per_atom": 0, "magnetic_order": "none"}, "notes_on_the_results": {"notes": ["Where the gap without exact exchange is narrow or closed, as it is here, HSE06's electronic permittivity can be far off.", "The remaining notes are on the crystal's structure and ground state.", "The crystal's strongest bonds, judged by their lengths, formed layers before its relaxation, and now form a three-dimensional network."]}, "run_times": {"this_property": ["HSE06 single point (28 atoms, 18 k-points): 1.7 min on 16 vCPUs (Intel Xeon).", "HSE06 DFPT permittivity and Born charges with their ground state (28 atoms, 18 k-points, further k-points of its own for the field's response): 4.9 min on 32 vCPUs (Intel Xeon).", "Together these used 3.1 vCPU-hours."]}}